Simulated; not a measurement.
{"film": "amorphous In–Ga–Zn oxide (In:Ga:Zn = 2:1:1)", "defect": "one H in an oxygen vacancy", "method": "Plane-wave PAW DFT in VASP 6.6.1, with the potentials In_d, Ga_d_GW, Zn, O and H, at 450 eV, in a periodic amorphous cell of about 72 metal atoms, made self-consistent at the one k-point (¼, ¼, ¼). Each run begins with a rough one in PBEsol, which in a charged cell gives a BRMIX warning, as it starts from neutral atoms. Every run is a single point at a structure that r²SCAN relaxed in our DFT code, in a cell that a learned potential had quenched. A defect's structure is a minimum from a search about one site. It needn't be the lowest there, nor its charge the stable one. The cell has one defect for about 100 O, and a uniform background cancels any charge. Its O are matched to the perfect film's by the least movement, which also names any vacant site, and a distance from the defect is from the nearest of that site and its H. r²SCAN and LAK are meta-GGAs, and HSE06 is a screened hybrid. A shift is a core electron's binding energy, as XPS sees it, less its element's mean in the perfect cell. An initial-state shift has no hole, and is that of the depth of r²SCAN's 1s level, for the metals too. A shift with the hole comes from the cost in total energy of taking an electron from one atom's O 1s, In 3d, Ga 2p or Zn 2p shell and out of the cell, while the valence electrons relax, without spin, and the atoms and the other core electrons are held. That cost less the 1s level's depth is set against its mean over eight O, or two atoms of that metal, drawn at random from the perfect cell, and the difference is added to the initial-state shift. A defect's cell is aligned with the perfect one on the levels of the half of the atoms that lie furthest from the defect. The atoms described are any hydroxyl's O, the nearest metal to any H on metal and, where electrons are trapped, the nearby metal or pair of metals whose spheres gain most s electrons in r²SCAN. Beside an H, those must also match the metals that hold the electrons in our DFT code. If that leaves no O or no metal, the most changed one is added, which is that within 4 Å whose 1s level the defect moves most, up or down. In, Ga and Zn count as bonded to O within 2.65, 2.35 and 2.5 Å, and to H within 2.45, 2.2 and 2.25, and H to O within 1.3.", "film's_making": "The film is modelled by 8 cubic, periodic and stoichiometric cells of 171 atoms, with no surface and no hydrogen of their own. A learned potential cooled each from a melt, at 10 K/ps from 1,900 to 700 K, at no pressure. r²SCAN relaxed the cells to zero pressure, though a cube keeps a shear stress of about 1 GPa, and aged them: it put a vacancy (neutral, and +2) or a proton at each O, or a hydride beside each metal atom, relaxed, undid that and relaxed again, and kept any form that was over 0.04 eV lower with no O–O or metal–metal bond. A wider search can still find lower ones. A sputtered or ALD film isn't made so, and its structure may differ.", "known_errors": "An initial-state shift can have the wrong sign beside a defect: in our first 450 or so defects, r²SCAN's hole added 0.4 to 1.0 eV at a hydroxyl, and took 0.3 to 1.0 eV from a metal with trapped electrons, 0.2 ± 0.1 from a hydride's metal and 0.1 ± 0.2 from an O beside a vacancy. Beside a charged defect that was alone, with no free carriers, the shifts would be roughly 0.2 eV higher for each positive charge and lower for each negative one, which can be 100% of them, and that isn't added. The few drawn atoms leave the zero of the shifts with a hole unsure by about 0.04 eV, or 8% of a shift of 0.5 eV. In five defects' cells, a cutoff of 600 eV or four k-points moved r²SCAN's shifts by at most 0.01 eV, or 2% of their mean size. Between gases, such shifts were within about 5% of those of PySCF with all electrons, though each metal had only two or three gases. No larger cell was tried, and no second code has repeated a film.", "lab_check": "Against hydroxyls' measured O 1s shifts in eight crystalline hydroxides and oxyhydroxides, r²SCAN's were 14% (0.16 eV) off on average, mostly too small, which passes our bar of 25%. LAK's and HSE06's were 12% off. In amorphous InGaZnO₄, ZnGa₂O₄ and ZnAl₂O₄, seven separations of O 1s from a metal's line, less the same in that metal's own oxide, were 92% (0.23 eV) off in r²SCAN, which misses that bar, though the sources themselves scatter by 0.1 to 0.3 eV. The shifts of metal–metal bonds in GaSe and InSe had the right sign and were 33% too small, but are too few for a test. No shift at a vacancy or a hydride was checked.", "series": "XPS shifts: single H atoms in oxygen vacancies in amorphous In–Ga–Zn oxide (In:Ga:Zn = 2:1:1)", "cell": {"name": "cell 5, site 146", "atoms_with_no_defect": "In36 Ga18 Zn18 O99", "side_Å": 13.19, "film's_density_g/cm³": 6.1}, "charge": "−1", "hydrogen_is": "H on metal", "metals_about_the_vacant_site_in_the_perfect_film": "InGaZn", "atoms_within_4_Å_of_the_defect_or_described_below,_by_their_numbers_in_this_cell,_xyz_in_Å": "the vacant site: -0.55 3.30 1.67; H 170: 0.00 0.00 0.00; Ga 42: -0.45 -0.55 1.48; In 7: -0.59 2.59 3.70; O 143: 0.63 4.32 3.40; In 11: -0.61 0.14 -2.26; O 104: 0.33 1.03 2.41; O 109: -1.85 3.80 -0.50; O 147: -0.65 -2.49 0.40; Zn 54: 2.12 0.85 1.29; O 161: 1.75 2.65 0.59; In 20: 1.84 4.41 1.63; O 98: 2.10 -1.36 1.23; O 135: -2.34 -0.42 1.46; O 128: -2.40 3.95 3.90; In 32: 1.29 -2.87 -0.11; O 75: -2.42 1.17 -1.71; Ga 39: -2.61 5.31 0.01; O 141: -2.47 -1.53 -1.72; O 153: -0.03 -1.51 3.04; O 113: 0.65 2.61 -2.11; In 29: -3.42 -0.08 -0.35; O 123: -1.27 6.50 0.53; O 119: 2.67 -0.03 -2.32; O 96: -1.99 1.07 4.08; O 72: 1.22 -2.61 -2.21; O 90: 1.01 5.09 -1.11; Ga 37: -1.76 -3.08 -0.95; O 139: -3.91 5.06 1.36; Ga 44: 2.11 3.43 -1.06; Ga 40: 0.48 6.55 -0.10; O 140: 1.68 6.42 1.33; Ga 38: -3.56 5.21 3.20; O 154: 1.03 1.88 4.99; Zn 65: 1.84 1.52 -3.14; O 164: 3.91 0.36 0.45", "about_this_form": ["A wider search in r²SCAN has since found a lower form at this site and charge.", "In r²SCAN this form's highest filled level lies over the conduction edge or within 0.3 eV of it, so in a larger cell the band may take its electrons.", "Its H is bonded as at charge +1, and metals nearby trap the two further electrons. Except in Ga-rich films with no In, such forms nearly always lie over their site's form at +1 in HSE06, even with the Fermi level at the conduction edge.", "The film doesn't go back once this defect is undone, so its changes include a lasting rearrangement."], "atoms": [{"line": "O 1s of atom 143", "is": "the most changed O within 4 Å", "neighbours_(and_how_many_O_each_metal_has)": "Ga at 1.89 Å (4 O), In at 2.14 Å (5 O), In at 2.15 Å (5 O)", "from_the_defect_Å": 2.33, "in_the_perfect_film": "Ga at 1.81 Å (4 O), In at 2.11 Å (5 O), In at 2.13 Å (5 O)", "moved_from_there_Å": 0.36, "initial-state_shift_in_r²SCAN_eV": 0.33, "of_which_the_change_from_the_perfect_film_eV": 0.87, "shift_with_the_hole_eV": {"r²SCAN": 0.26, "LAK": 0.25, "HSE06": 0.28}}, {"line": "Ga 2p of atom 42", "is": "the nearest metal to an H on metal", "neighbours": "O at 1.88, 1.89, 1.99 and 2.23 Å; H at 1.64 Å; nearest metal Zn at 2.93 Å", "from_the_defect_Å": 1.64, "in_the_perfect_film": "O at 1.79, 1.83, 1.85 and 1.89 Å; nearest metal Zn at 3.06 Å", "moved_from_there_Å": 0.4, "initial-state_shift_in_r²SCAN_eV": -0.18, "of_which_the_change_from_the_perfect_film_eV": 0.13, "shift_with_the_hole_eV": {"r²SCAN": -0.45, "LAK": -0.45, "HSE06": -0.51}}, {"line": "In 3d of atom 11", "is": "a metal with a share of the trapped electrons", "neighbours": "O at 2.15 and 2.55 Å; H at 2.34 Å; nearest metal Zn at 2.95 Å", "from_the_defect_Å": 2.34, "in_the_perfect_film": "O at 2.08, 2.09, 2.15, 2.21, 2.27 and 2.37 Å; nearest metal Ga at 3.04 Å", "moved_from_there_Å": 2.97, "s_electrons_gained_in_r²SCAN": 0.42, "initial-state_shift_in_r²SCAN_eV": 0.03, "of_which_the_change_from_the_perfect_film_eV": 0.54, "shift_with_the_hole_eV": {"r²SCAN": -0.57, "LAK": -0.55, "HSE06": -0.6}}], "other_atoms_within_4_Å": {"columns": "the atom (and its neighbours), its distance from the defect in Å, its initial-state shift in r²SCAN, and the change in that from the perfect film, in eV", "rows": ["In 7 (5 O) 2.15 0.45 0.81", "O 104 (In2GaZn, was InGaZn) 2.54 -0.59 -0.11", "O 109 (Ga2, was InGa2) 2.58 -0.90 -0.77", "O 147 (InGa2) 2.60 -0.37 -0.67", "Zn 54 (5 O) 2.62 -0.14 0.15", "O 161 (InGaZn, was In2GaZn) 2.62 -0.46 0.00", "In 20 (5 O) 2.64 0.06 0.27", "O 98 (In2GaZn) 2.78 -0.17 0.11", "O 135 (In2GaZn) 2.79 0.21 0.01", "O 128 (In2Ga) 2.97 -0.10 0.12", "In 32 (5 O) 3.14 -0.12 0.02", "O 75 (In2Ga) 3.18 -0.34 -0.10", "Ga 39 (4 O) 3.32 -0.16 -0.35", "O 141 (In3Ga, was In2Ga) 3.37 -0.01 0.28", "O 153 (InGaZn) 3.40 -0.58 -0.52", "O 113 (InGaZn, was In2GaZn) 3.42 -0.77 -0.54", "In 29 (6 O) 3.44 -0.16 0.05", "O 123 (InGa2) 3.47 0.31 -0.06", "O 119 (InGaZn) 3.53 -0.32 -0.04", "O 96 (In3) 3.58 -0.15 0.02", "O 72 (In2Ga) 3.63 -0.12 0.03", "O 90 (InGa2) 3.66 -0.17 -0.03", "Ga 37 (4 O) 3.67 -0.13 -0.10", "O 139 (InGa2) 3.80 0.45 -0.14", "Ga 44 (5 O) 3.81 -0.18 -0.01", "Ga 40 (4 O) 3.85 0.04 0.03", "O 140 (In2Ga) 3.85 0.00 0.18", "Ga 38 (4 O) 3.89 0.33 0.08", "O 154 (In3) 3.94 -0.32 -0.12", "Zn 65 (4 O) 3.95 -0.17 -0.11", "O 164 (In2Zn) 3.95 -0.20 0.02"]}, "initial-state_shifts_in_r²SCAN_of_the_cell's_98_O": {"mean_change_from_the_perfect_film_of_the_21_within_4_Å_eV": -0.07, "greatest_eV": {"here": 0.83, "at_the_same_sites_in_the_perfect_film": 0.77}, "number_over_+0.8_eV": {"here": 2, "at_the_same_sites_in_the_perfect_film": 0}}, "rough_addition_to_the_shifts_beside_the_defect_if_it_were_alone,_with_no_background_or_free_carriers,_as_a_point_charge_in_the_film's_calculated_static_permittivity_eV": -0.19, "mean_seconds_for_one_hole_on_16_vCPUs,_with_the_last_two_starting_from_r²SCAN's_orbitals": {"the start in PBEsol": 256, "r²SCAN": 382, "LAK": 565, "HSE06": 2461}, "run_times": ["r²SCAN ground state, with core levels and field gradients, in VASP, 2 runs (171 atoms): 810 to 950 s each on 16 vCPUs (AMD EPYC).", "single points with a core hole in r²SCAN, then LAK, then HSE06, in VASP, 3 runs (171 atoms): 3,161 to 4,176 s each on 16 vCPUs (AMD EPYC, Intel Xeon).", "LAK ground state, with core levels and field gradients, in VASP (171 atoms): 766 s on 16 vCPUs (Intel Xeon).", "HSE06 ground state, with core levels and field gradients, in VASP (171 atoms): 4,246 s on 16 vCPUs (AMD EPYC)."]}